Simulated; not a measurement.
{"series": "Capture at the levels of Co_La in hexagonal La₂O₃", "what_changes": "the charge", "about": "These values are gathered from the members' own records, and the series may have further members that aren't given here. A pair of members is compared in the methods that have both. The methods disagree on it if two put it in opposite orders, each by more than any stated margin, and it's otherwise too close to tell if one is within that margin. Signs are counted likewise. A percentage is null where the mean size is within the margin. Agreement between methods doesn't show that they're right.", "quantities": [{"quantity": "the level above the valence band, in eV", "methods_and_checks": ["DFT, in supercells of 120 to 224 sites, with the screened hybrid HSE06, r²SCAN with 1/ε∞ of exact exchange (DD-r²SCAN), the middle-range hybrid HISS and plain r²SCAN. Each has its own band edges and its own curves, along the line between the two charges' minima. A small v is a vacancy. HSE06's levels passed their lab check, missing 55 measured ones, mostly in Si, Ge and GaN, by 0.13 eV on average (10% of the gap), while HISS's and r²SCAN's failed it. HSE06's differences within a host missed by 0.14 eV, nearly their own mean size, its only three in oxides were about 0.4 eV too shallow, and no gate oxide or silicon nitride was checked."], "members": [{"member": "(+3/+2)", "note": "Its own record has further notes. It's outside the gap in r²SCAN. The search for starts, in HSE06 or r²SCAN, met a state well under its own lowest Co_La(+3), at this charge or another, in which the host had rearranged further or another defect had formed. That state wasn't taken as a start. The search for starts, in HSE06 or r²SCAN, met a state well under its own lowest Co_La(+2), at this charge or another, in which the host had rearranged further or another defect had formed. That state wasn't taken as a start.", "HSE06": 0.49, "DD-r²SCAN": 1.02, "HISS": 1.04, "r²SCAN": -0.12}, {"member": "(+2/+1)", "note": "Its own record has further notes. It's outside the gap in r²SCAN. The search for starts, in HSE06 or r²SCAN, met a state well under its own lowest Co_La(+2), at this charge or another, in which the host had rearranged further or another defect had formed. That state wasn't taken as a start.", "HSE06": 0.61, "DD-r²SCAN": 1.16, "HISS": 1.18, "r²SCAN": -0.04}, {"member": "(+1/0)", "DD-r²SCAN": 1.38, "HISS": 1.04, "r²SCAN": 0.9}, {"member": "(0/-1)", "HSE06": 2.1, "DD-r²SCAN": 2.55, "HISS": 2.32, "r²SCAN": 1.78}, {"member": "(-2/-3)", "note": "Its own record has further notes. In Co_La(-2), Co has left its site. In Co_La(-3), Co has left its site.", "HSE06": 4.93, "DD-r²SCAN": 5.57, "HISS": 5.64, "r²SCAN": 4.12}]}, {"quantity": "the mean of the two charges' relaxation energies, in eV", "methods_and_checks": ["DFT, in supercells of 120 to 224 sites, with the screened hybrid HSE06, r²SCAN with 1/ε∞ of exact exchange (DD-r²SCAN), the middle-range hybrid HISS and plain r²SCAN. Each has its own band edges and its own curves, along the line between the two charges' minima. A small v is a vacancy. These missed their lab check: 20 in HSE06, mostly in GaN, were too large by 0.17 eV on average (53% of their mean), as an offset and not a factor, though changes within a host were good to 28%."], "members": [{"member": "(+3/+2)", "note": "Its own record has further notes. HSE06's and r²SCAN's rest on an extended curve. In HSE06, DD-r²SCAN, HISS and r²SCAN Co_La(+2) changes its electronic state on the way to the conduction band, probably as its remaining hole hops to the carrier's atom.", "HSE06": 1.09, "DD-r²SCAN": 1.14, "HISS": 1.19}, {"member": "(+2/+1)", "note": "Its own record has further notes. HSE06's and r²SCAN's rest on an extended curve.", "HSE06": 1.08, "DD-r²SCAN": 1.14, "HISS": 1.2}, {"member": "(+1/0)", "HSE06": 1.09, "DD-r²SCAN": 1.13, "HISS": 1.17, "r²SCAN": 0.91}, {"member": "(0/-1)", "HSE06": 1.28, "DD-r²SCAN": 1.33, "HISS": 1.39, "r²SCAN": 1.07}, {"member": "(-2/-3)", "note": "Its own record has further notes. In Co_La(-2), Co has left its site. In Co_La(-3), Co has left its site. r²SCAN's rests on an extended curve.", "HSE06": 1.06, "DD-r²SCAN": 1.1, "HISS": 1.13, "r²SCAN": 0.95}]}, {"quantity": "the classical barrier to capturing an electron, in eV, where the level is in the gap and the curves give one under 2.5", "methods_and_checks": ["DFT, in supercells of 120 to 224 sites, with the screened hybrid HSE06, r²SCAN with 1/ε∞ of exact exchange (DD-r²SCAN), the middle-range hybrid HISS and plain r²SCAN. Each has its own band edges and its own curves, along the line between the two charges' minima. A small v is a vacancy. These missed their lab check: half of 16 in HSE06 were 0.12 to 2.3 eV where the measured activation energy is under 0.09, so a high one doesn't show that the real capture is slow."], "members": [{"member": "(+3/+2)", "note": "Its own record has further notes. HSE06's is over 2.5. In HSE06 Co_La(+2) changes its electronic state on the way to the conduction band, probably as its remaining hole hops to the carrier's atom."}, {"member": "(+2/+1)", "note": "Its own record has further notes. HSE06's is over 2.5."}, {"member": "(+1/0)", "note": "HSE06's is over 2.5. r²SCAN's rests on an extended curve."}, {"member": "(0/-1)"}, {"member": "(-2/-3)", "note": "Its own record has further notes. In Co_La(-2), Co has left its site. In Co_La(-3), Co has left its site.", "DD-r²SCAN": 0.09}]}, {"quantity": "the classical barrier to capturing a hole, in eV, where the level is in the gap and the curves give one under 2.5", "methods_and_checks": ["DFT, in supercells of 120 to 224 sites, with the screened hybrid HSE06, r²SCAN with 1/ε∞ of exact exchange (DD-r²SCAN), the middle-range hybrid HISS and plain r²SCAN. Each has its own band edges and its own curves, along the line between the two charges' minima. A small v is a vacancy. These missed their lab check: half of 16 in HSE06 were 0.12 to 2.3 eV where the measured activation energy is under 0.09, so a high one doesn't show that the real capture is slow."], "members": [{"member": "(+3/+2)", "note": "Its own record has further notes. HSE06's rests on an extended curve.", "HSE06": 0.08, "DD-r²SCAN": 0.0, "HISS": 0.0}, {"member": "(+2/+1)", "note": "Its own record has further notes. HSE06's and DD-r²SCAN's rest on an extended curve.", "HSE06": 0.04, "DD-r²SCAN": 0.0, "HISS": 0.0}, {"member": "(+1/0)", "HSE06": 0.0, "DD-r²SCAN": 0.02, "HISS": 0.0, "r²SCAN": 0.0}, {"member": "(0/-1)", "note": "HSE06's, DD-r²SCAN's, HISS's and r²SCAN's rest on an extended curve."}, {"member": "(-2/-3)", "note": "Its own record has further notes. In Co_La(-2), Co has left its site. In Co_La(-3), Co has left its site. HSE06's is over 2.5."}]}]}